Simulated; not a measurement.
{"material": "amorphous SiO₂/largely crystalline HfO₂ with an oxide layer of 75% V and 25% Nb", "family": "dipole layers between amorphous silica and largely crystalline hafnia", "design": {"dopant": "V", "codopant": "Nb", "share": 25}, "added_cations_1e14_per_cm2": {"Nb": 1.81, "V": 5.44}, "method": "Learned potentials made this structure. NEP89 quenched the two films, and PET-MAD relaxed them, and then, with every mass set to 25 u, melted the middle of the stack at 5000 K, held it at 3200 K for 4.5 ps, cooled it to 1400 K in 9 ps and then to 100 K, and relaxed it. r²SCAN at 500 eV (PAW, Γ point, dipole correction) then relaxed it for up to 12 steps, towards 0.12 eV/Å. Atoms tagged 0 stayed where the potentials put them, and those tagged 2 moved as one body. The undoped stacks' and crystalline oxides' values were calculated beforehand in the DFT code, with the same PAW files. A threshold shift is the vacuum step of a blank, which is the same stack with a layer of HfO₂, less this stack's.", "check_against_measurements": "This method missed its check: for six elements, differences between mean shifts were 0.32 V off, where 0.25 was allowed and predicting no change gives 0.44. That supports a large change's direction, and not its size. The other quantities are unchecked. No measured shift was compared for Nb. No measured shift was compared for V.", "limits": "There is no silicon channel, gate metal or fixed charge, and the layer was put at the interface by hand. The potentials have no explicit long-range electrostatics. PET-MAD's energies favour large dipoles more than r²SCAN's do, so it probably exaggerates differences between layers. The slab's free faces can set its gap. The melt's height is fixed by an assumed volume for each oxide, which the added thickness mostly repeats.", "note": "This is one small glass. Its step scatters from glass to glass by 0.6 to 1.2 V, depending on the layer, so only the mean of many is a prediction. A state's shares are as the DFT code divides it among the atoms, and another division would give other shares.", "zero_of_the_shifts": "The blank only adds HfO₂ to HfO₂, which should shift nothing, yet its vacuum step lies 0.26 ± 0.05 V from that of the stack with no layer, for an unknown cause. So the zero of these shifts is unsure by about that much, and those from the blank were mostly more negative than the measured ones.", "threshold_shift_of_all_cells_V": {"mean": -0.271, "standard_error": 0.072, "cells": 125, "mean_from_the_stack_with_no_layer": -0.012}, "r2SCAN": {"vacuum_step_hafnia_less_silica_eV": -0.859, "slab_gap_eV": 1.576, "highest_filled_state_shares": {"O": 0.95, "Si": 0.0, "Hf": 0.05, "Nb": 0.0, "V": 0.0}, "lowest_empty_state_shares": {"O": 0.27, "Si": 0.01, "Hf": 0.01, "Nb": 0.02, "V": 0.7}, "threshold_shift_V": -0.786, "largest_force_left_eV_per_angstrom": 0.067, "dopants": {"Nb": {"effective_coordination_number": 4.78, "oxygen_bond_angstrom": 1.931, "share_of_its_oxygens_on_Si": 0.27, "share_of_its_oxygens_on_Hf": 0.36}, "V": {"effective_coordination_number": 3.9, "oxygen_bond_angstrom": 1.723, "share_of_its_oxygens_on_Si": 0.12, "share_of_its_oxygens_on_Hf": 0.71}}, "Si_O_Si_bridges": 44, "oxygens_on_one_Si": 8, "O_O_bonds": 0}, "structure_from_the_learned_potentials": {"cell_angstrom": [10.5, 10.5, 30.0], "elements": "O Si Si O O Si Si O O Si O O Si O O O O O Si O O O O O O O O O Si O O Si O O O Si Si O O O Si O O O Si O O Si O O Si Si Si O Si O O O O Si O O Si Si Si O Si Si O O O O O O Hf O Hf Hf O O O O Hf Hf O Hf O O O O O O Hf Hf O O Hf Hf O O Hf O O Hf Hf O O O O Hf Hf O O Hf O O Hf O O O O O Hf O O Hf O Hf O Hf O O O O Hf O O O Hf O O O O Hf O O Nb O O O O O O O O O V O Nb V V O O O O O V O V O O V", "tags": "0111010000010110100011110101010100000000111101111010001110010101110110011122112221212211122212112211221222211112112111221212121112222212112211211111111111111111111111111111", "positions_angstrom": [[0.079, 10.281, 7.762], [6.56, 1.954, 11.742], [8.357, 5.349, 11.073], [1.004, 3.869, 9.957], [1.404, 2.57, 7.558], [6.9, 3.649, 9.171], [5.028, 10.358, 7.126], [2.867, 2.865, 5.448], [10.083, 4.404, 7.782], [9.795, 4.608, 6.17], [2.537, 8.238, 8.53], [8.268, 4.143, 9.949], [1.362, 2.436, 5.936], [9.127, 8.474, 11.852], [4.162, 9.317, 11.089], [9.0, 10.304, 5.603], [7.847, 6.775, 10.401], [5.268, 10.115, 8.705], [1.043, 3.939, 8.358], [8.203, 4.44, 5.819], [8.759, 9.13, 9.316], [7.595, 5.088, 12.463], [10.37, 2.663, 12.202], [0.735, 8.903, 10.34], [4.459, 1.349, 6.823], [10.483, 0.128, 12.266], [0.972, 0.906, 5.546], [5.371, 7.632, 9.415], [0.024, 10.211, 6.124], [1.606, 4.648, 12.345], [4.045, 9.175, 6.593], [4.514, 10.138, 12.457], [6.815, 3.069, 7.602], [0.403, 8.743, 5.603], [2.076, 5.134, 7.963], [9.358, 0.05, 8.814], [3.682, 5.298, 8.185], [0.218, 3.483, 5.41], [10.279, 6.094, 5.72], [7.656, 1.917, 5.483], [5.259, 6.162, 10.036], [1.143, 7.487, 15.583], [9.906, 5.504, 11.419], [2.023, 2.501, 13.857], [0.621, 7.326, 6.343], [3.807, 5.487, 9.775], [3.344, 7.338, 13.875], [5.352, 9.132, 9.988], [6.746, 9.205, 10.833], [2.228, 7.192, 6.133], [0.139, 9.069, 11.859], [4.264, 2.882, 6.294], [7.805, 0.562, 6.348], [8.265, 0.832, 7.893], [9.667, 1.346, 11.569], [6.293, 2.57, 10.234], [6.139, 5.093, 9.205], [6.435, 10.212, 6.344], [4.238, 3.925, 7.551], [0.895, 5.151, 10.96], [4.31, 6.599, 7.431], [1.402, 6.489, 10.233], [3.308, 7.849, 7.141], [0.885, 3.449, 13.198], [1.164, 7.76, 9.242], [9.822, 1.09, 9.967], [7.058, 3.302, 6.031], [8.11, 8.37, 10.6], [1.018, 8.366, 13.022], [5.545, 3.432, 5.414], [0.199, 7.421, 7.928], [8.078, 1.368, 11.853], [9.809, 7.398, 21.029], [4.5, 9.44, 18.903], [4.3, 3.825, 23.065], [0.418, 3.828, 24.539], [5.838, 9.239, 20.353], [3.257, 0.398, 19.351], [5.716, 5.58, 22.582], [3.186, 5.575, 22.777], [2.86, 0.324, 24.587], [1.536, 1.675, 16.451], [6.964, 2.074, 24.165], [0.734, 5.842, 20.46], [8.437, 5.575, 22.777], [6.965, 9.074, 24.165], [9.828, 4.028, 17.243], [5.314, 9.208, 13.538], [6.622, 8.491, 15.88], [8.109, 7.324, 24.589], [5.669, 3.828, 24.537], [5.713, 2.078, 22.579], [1.33, 3.361, 17.794], [1.715, 9.073, 24.166], [7.123, 3.819, 20.677], [4.329, 6.757, 16.39], [1.715, 5.574, 24.167], [4.301, 7.325, 23.066], [7.267, 5.912, 19.167], [3.468, 9.285, 15.556], [1.714, 2.074, 24.165], [0.419, 0.328, 24.538], [8.291, 5.497, 15.264], [9.552, 3.825, 23.065], [9.551, 7.327, 23.065], [0.418, 7.33, 24.541], [0.464, 2.079, 22.581], [2.822, 4.289, 16.716], [9.802, 0.273, 20.935], [6.683, 4.442, 14.12], [5.622, 5.501, 20.455], [3.187, 9.074, 22.777], [1.597, 4.746, 19.122], [5.934, 2.132, 20.466], [8.11, 0.324, 24.588], [9.925, 3.677, 20.693], [8.448, 4.221, 19.225], [0.032, 4.024, 14.466], [2.859, 7.322, 24.589], [3.186, 2.077, 22.776], [1.781, 7.469, 20.351], [8.436, 9.076, 22.777], [0.304, 0.201, 17.231], [2.861, 3.824, 24.59], [9.642, 8.666, 18.983], [9.55, 0.326, 23.064], [4.492, 0.449, 20.979], [5.798, 2.279, 17.073], [1.175, 10.094, 15.215], [4.3, 0.326, 23.064], [5.668, 0.329, 24.538], [0.466, 5.58, 22.582], [8.437, 2.076, 22.775], [5.668, 7.328, 24.54], [0.618, 9.079, 20.419], [0.465, 9.078, 22.581], [5.802, 6.495, 14.198], [2.118, 2.185, 19.218], [6.965, 5.574, 24.166], [5.715, 9.078, 22.582], [4.814, 7.28, 20.892], [4.565, 3.835, 20.964], [8.111, 3.824, 24.589], [0.468, 1.787, 20.472], [6.313, 2.889, 13.015], [9.654, 5.94, 19.167], [2.685, 1.072, 14.891], [4.757, 1.864, 18.691], [7.223, 2.971, 18.212], [4.23, 1.588, 15.668], [10.265, 1.706, 18.453], [7.165, 8.719, 18.503], [6.918, 0.453, 20.289], [5.542, 4.158, 16.087], [7.962, 3.038, 15.218], [5.226, 6.352, 11.635], [4.453, 6.148, 13.173], [4.35, 4.574, 13.534], [4.913, 8.21, 15.124], [4.293, 5.141, 16.945], [9.19, 4.15, 15.6], [9.053, 9.815, 16.627], [7.422, 7.844, 20.764], [1.532, 9.861, 18.467], [3.183, 0.135, 13.243], [4.687, 5.133, 18.55], [7.427, 9.522, 17.031], [5.43, 0.828, 11.917], [1.818, 8.512, 14.617], [6.626, 0.49, 16.857], [1.849, 0.209, 20.817], [8.55, 7.442, 19.586]]}, "structure_after_r2SCAN": {"cell_angstrom": [10.5, 10.5, 30.0], "elements": "O Si Si O O Si Si O O Si O O Si O O O O O Si O O O O O O O O O Si O O Si O O O Si Si O O O Si O O O Si O O Si O O Si Si Si O Si O O O O Si O O Si Si Si O Si Si O O O O O O Hf O Hf Hf O O O O Hf Hf O Hf O O O O O O Hf Hf O O Hf Hf O O Hf O O Hf Hf O O O O Hf Hf O O Hf O O Hf O O O O O Hf O O Hf O Hf O Hf O O O O Hf O O O Hf O O O O Hf O O Nb O O O O O O O O O V O Nb V V O O O O O V O V O O V", "tags": "0111010000010110100011110101010100000000111101111010001110010101110110011122112221212211122212112211221222211112112111221212121112222212112211211111111111111111111111111111", "positions_angstrom": [[0.079, 10.281, 7.762], [6.616, 1.949, 11.742], [8.426, 5.348, 10.965], [1.028, 3.853, 9.951], [1.404, 2.57, 7.558], [6.95, 3.641, 9.157], [5.028, 10.358, 7.126], [2.867, 2.865, 5.448], [10.083, 4.404, 7.782], [9.795, 4.608, 6.17], [2.537, 8.238, 8.53], [8.351, 4.134, 9.86], [1.362, 2.436, 5.936], [9.147, 8.448, 11.845], [4.214, 9.277, 11.04], [9.0, 10.304, 5.603], [7.955, 6.772, 10.289], [5.268, 10.115, 8.705], [1.043, 3.939, 8.358], [8.203, 4.44, 5.819], [8.782, 9.128, 9.297], [7.593, 5.086, 12.307], [10.479, 2.617, 12.165], [0.743, 8.879, 10.338], [4.459, 1.349, 6.823], [10.506, 0.09, 12.265], [0.972, 0.906, 5.546], [5.451, 7.623, 9.325], [0.024, 10.211, 6.124], [1.679, 4.634, 12.318], [4.045, 9.175, 6.593], [4.582, 10.115, 12.388], [6.815, 3.069, 7.602], [0.403, 8.743, 5.603], [2.076, 5.134, 7.963], [9.358, 0.05, 8.814], [3.682, 5.298, 8.185], [0.218, 3.483, 5.41], [10.279, 6.094, 5.72], [7.656, 1.917, 5.483], [5.311, 6.173, 9.987], [1.382, 7.514, 15.542], [9.949, 5.469, 11.422], [2.249, 2.451, 13.705], [0.621, 7.326, 6.343], [3.853, 5.497, 9.768], [3.488, 7.456, 13.799], [5.401, 9.101, 9.947], [6.781, 9.169, 10.81], [2.228, 7.192, 6.133], [0.163, 9.034, 11.863], [4.264, 2.882, 6.294], [7.805, 0.562, 6.348], [8.265, 0.832, 7.893], [9.721, 1.318, 11.565], [6.371, 2.579, 10.241], [6.188, 5.08, 9.202], [6.435, 10.212, 6.344], [4.238, 3.925, 7.551], [0.938, 5.134, 10.954], [4.31, 6.599, 7.431], [1.43, 6.474, 10.219], [3.308, 7.849, 7.141], [1.054, 3.359, 13.13], [1.17, 7.748, 9.238], [9.844, 1.076, 9.963], [7.058, 3.302, 6.031], [8.155, 8.356, 10.576], [1.059, 8.328, 13.005], [5.545, 3.432, 5.414], [0.199, 7.421, 7.928], [8.135, 1.362, 11.866], [10.26, 7.668, 20.737], [4.952, 9.687, 18.625], [4.77, 4.068, 22.804], [0.888, 4.071, 24.278], [6.26, 9.495, 20.1], [3.693, 0.64, 19.09], [6.185, 5.823, 22.321], [3.656, 5.818, 22.516], [3.33, 0.566, 24.326], [1.812, 1.684, 16.305], [7.434, 2.317, 23.904], [1.12, 6.065, 20.174], [8.907, 5.818, 22.516], [7.434, 9.316, 23.904], [9.975, 4.167, 17.096], [5.467, 9.223, 13.435], [6.857, 8.555, 15.717], [8.579, 7.566, 24.328], [6.139, 4.071, 24.276], [6.183, 2.321, 22.318], [1.57, 3.468, 17.542], [2.185, 9.315, 23.905], [7.545, 4.096, 20.527], [4.457, 6.87, 16.239], [2.184, 5.817, 23.906], [4.771, 7.568, 22.805], [7.62, 6.152, 18.916], [3.699, 9.453, 15.496], [2.184, 2.317, 23.904], [0.889, 0.57, 24.277], [8.514, 5.495, 14.998], [10.022, 4.068, 22.804], [10.021, 7.569, 22.804], [0.888, 7.572, 24.28], [0.934, 2.322, 22.32], [3.083, 4.336, 16.46], [10.26, 0.48, 20.689], [6.785, 4.507, 14.012], [6.02, 5.736, 20.214], [3.657, 9.317, 22.516], [1.818, 4.966, 18.736], [6.38, 2.381, 20.168], [8.58, 0.566, 24.326], [10.35, 3.943, 20.441], [8.797, 4.479, 19.05], [0.2, 3.838, 14.448], [3.329, 7.564, 24.328], [3.656, 2.319, 22.515], [2.222, 7.644, 20.073], [8.906, 9.318, 22.516], [0.561, 0.168, 17.172], [3.33, 4.067, 24.329], [10.15, 9.015, 18.661], [10.02, 0.568, 22.803], [4.942, 0.678, 20.707], [6.202, 2.442, 16.836], [1.367, 10.103, 15.162], [4.77, 0.568, 22.803], [6.138, 0.572, 24.277], [0.935, 5.822, 22.321], [8.906, 2.319, 22.514], [6.138, 7.571, 24.279], [1.119, 9.298, 20.183], [0.935, 9.321, 22.32], [5.977, 6.573, 14.097], [2.489, 2.425, 18.951], [7.435, 5.817, 23.905], [6.185, 9.321, 22.321], [5.27, 7.534, 20.63], [4.992, 4.048, 20.698], [8.58, 4.067, 24.328], [0.897, 1.999, 20.251], [6.389, 2.884, 13.02], [9.998, 6.236, 18.896], [2.955, 1.087, 14.841], [5.12, 2.072, 18.422], [7.492, 3.135, 18.161], [4.52, 1.681, 15.515], [10.622, 1.814, 18.248], [7.645, 8.905, 18.273], [7.352, 0.686, 19.996], [5.773, 4.328, 15.954], [7.995, 3.066, 15.242], [5.32, 6.447, 11.57], [4.595, 6.254, 13.13], [4.478, 4.671, 13.462], [5.101, 8.33, 15.075], [4.486, 5.251, 16.798], [9.319, 4.136, 15.482], [9.333, 9.896, 16.28], [7.898, 8.081, 20.515], [2.021, 10.035, 18.278], [3.24, 0.04, 13.172], [4.929, 5.299, 18.379], [7.745, 9.646, 16.747], [5.468, 0.836, 11.866], [1.969, 8.554, 14.53], [6.966, 0.625, 16.624], [2.304, 0.464, 20.59], [8.98, 7.744, 19.298]]}, "run_times": ["melt and quench of 2 cells with the learned potential PET-MAD, 64 runs (172 atoms): 3,737 to 7,446 s each on 4 vCPUs (AMD EPYC, Intel Xeon).", "r²SCAN relaxation, 128 runs (172 atoms): 113 to 1,363 s each on 16 vCPUs (AMD EPYC, Intel Xeon).", "HSE06 single point, 4 runs (172 atoms): 660 to 1,230 s each on 16 vCPUs (AMD EPYC, Intel Xeon)."]}